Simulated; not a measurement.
{"formula": "BaScO(AsO4)", "space_group": "C2/c", "property": "electric field gradients and quadrupole couplings", "method": {"name": "r²SCAN", "program": "dft", "known_error": "In our tests on 74 crystals, 83 quadrupole couplings of various elements lay typically 10% from the measured ones, and within 25% four times in five, though small ones can be far off."}, "notes": ["The gradients are for atoms at rest. Vzz is the tensor's principal value of largest size. A coupling is the size of eQVzz/h, for the isotope's tabulated quadrupole moment Q (Stone, IAEA, INDC(NDS)-0833, 2021). A site's number counts its element's sites in the structure's order.", "The remaining notes are on the crystal's structure and ground state.", "The gap in r²SCAN is typically 20 to 30% too narrow, by our tests."], "caution": "Some of these results are doubtful; see the notes after them.", "structure": {"cell": {"a": 7.164, "b": 9.616, "c": 7.427, "beta": 112.84}, "sites": [["Ba", "4e", 0, 0.33, 0.25], ["Sc", "4a", 0, 0, 0], ["As", "4e", 0, 0.6878, 0.25], ["O", "4e", 0, 0.0683, 0.25], ["O", "8f", 0.0953, 0.2106, 0.6187], ["O", "8f", 0.1783, 0.4164, 0.9112]], "relaxed_in": "r²SCAN", "starting_structure": "a calculated one from the Alexandria database"}, "values": {"sites": {"Ba": {"Vzz_1e21_V_per_m2": 14.1, "asymmetry": 0.98, "isotope": "137Ba", "quadrupole_coupling_size_MHz": 80.6, "highest_NQR_line_MHz": 46.3}, "Sc": {"Vzz_1e21_V_per_m2": -13.5, "asymmetry": 0.3, "isotope": "45Sc", "quadrupole_coupling_size_MHz": 71.6, "highest_NQR_line_MHz": 15.2}, "As": {"Vzz_1e21_V_per_m2": 1.78, "asymmetry": 0.27, "Vzz_axis": "at 38° to its shortest bond (to O)", "isotope": "75As", "quadrupole_coupling_size_MHz": 13.4, "highest_NQR_line_MHz": 6.79}, "O1": {"Vzz_1e21_V_per_m2": 1.94, "asymmetry": 0.86, "isotope": "17O", "quadrupole_coupling_size_MHz": 1.2, "highest_NQR_line_MHz": 0.326}, "O2": {"Vzz_1e21_V_per_m2": 12.7, "asymmetry": 0.08, "isotope": "17O", "quadrupole_coupling_size_MHz": 7.89, "highest_NQR_line_MHz": 2.36}, "O3": {"Vzz_1e21_V_per_m2": 13.2, "asymmetry": 0.06, "isotope": "17O", "quadrupole_coupling_size_MHz": 8.16, "highest_NQR_line_MHz": 2.45}}}, "ground_state": {"method": "r²SCAN", "program": "dft", "energy_above_hull_meV_per_atom": 62, "magnetic_order": "none"}, "notes_on_the_results": {"notes": ["By Löwdin's projections, As's p orbital along the axis of Vzz holds 0.67 electrons, and the two across it 0.67 each on average. These counts move charge from anions to cations, so they compare only between sites with like neighbours, and to about 0.03 electron. In our tests an imbalance of under 0.2 electron followed the gradient poorly.", "Where the asymmetry is near 1, Vzz's sign and axis say little."]}, "run_times": {"this_property": ["r²SCAN single point with electric field gradients (16 atoms, 180 k-points): 8 s on 16 vCPUs (AMD EPYC).", "r²SCAN single point (16 atoms, 180 k-points): 13 s on 16 vCPUs (AMD EPYC).", "Together these used 5.6 vCPU-minutes."]}}